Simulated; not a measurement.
{"formula": "In2Se3", "space_group": "C2/m", "property": "electric field gradients and quadrupole couplings", "method": {"name": "r²SCAN+rVV10", "program": "dft", "known_error": "In our tests on 74 crystals, 83 quadrupole couplings of various elements lay typically 10% from the measured ones, and within 25% four times in five, though small ones can be far off."}, "notes": ["The gradients are for atoms at rest. Vzz is the tensor's principal value of largest size. A coupling is the size of eQVzz/h, for the isotope's tabulated quadrupole moment Q (Stone, IAEA, INDC(NDS)-0833, 2021). A site's number counts its element's sites in the structure's order.", "Spin–orbit coupling is left out, which can move the gradients at and beside In. In our tests it moved some heavy elements' by next to nothing, and Bi's in Bi₂Se₃ by over half."], "caution": "Some of these results are doubtful; see the notes after them.", "values": {"sites": {"In1": {"Vzz_1e21_V_per_m2": 14.7, "asymmetry": 0.71, "Vzz_axis": "towards a neighbouring Se", "isotope": "115In", "quadrupole_coupling_size_MHz": 274, "highest_NQR_line_MHz": 43.8}, "In2": {"Vzz_1e21_V_per_m2": 10.1, "asymmetry": 0.26, "Vzz_axis": "at 81° to its shortest bond (to Se)", "isotope": "115In", "quadrupole_coupling_size_MHz": 188, "highest_NQR_line_MHz": 31.2}, "Se1": {"Vzz_1e21_V_per_m2": -11.6, "asymmetry": 0.26}, "Se2": {"Vzz_1e21_V_per_m2": 3.64, "asymmetry": 0.83}, "Se3": {"Vzz_1e21_V_per_m2": -30.4, "asymmetry": 0.13}}}, "structure": {"cell": {"a": 13.547, "b": 3.975, "c": 10.631, "beta": 93.9}, "sites": [["In", "4i", 0.0727, 0, 0.311], ["In", "4i", 0.3386, 0, 0.1126], ["Se", "4i", 0.1208, 0, 0.7263], ["Se", "4i", 0.1413, 0, 0.0725], ["Se", "4i", 0.355, 0, 0.571]], "relaxed_in": "r²SCAN+rVV10", "starting_structure": "a calculated one from the Alexandria database"}, "ground_state": {"method": "r²SCAN+rVV10", "program": "dft", "energy_above_hull_meV_per_atom": 85, "magnetic_order": "none"}, "notes_on_the_results": {"notes": ["By Löwdin's projections, In1's p orbital along the axis of Vzz holds 0.50 electrons, and the two across it 0.55 each on average; In2's p orbital along the axis of Vzz holds 0.46 electrons, and the two across it 0.54 each on average. These counts move charge from anions to cations, so they compare only between sites with like neighbours, and to about 0.03 electron. In our tests an imbalance of under 0.2 electron followed the gradient poorly.", "Where the asymmetry is near 1, Vzz's sign and axis say little.", "The remaining notes are on the crystal's structure and ground state.", "The crystal lies 85 meV per atom above another structure of this formula, one built by analogy with a form of In₂S₃, in space group I4_1/amd.", "Another structure of this formula, a measured one (COD 2106380) in space group P6_1, lies 81 meV per atom below the crystal.", "In r²SCAN+rVV10, a gap as narrow as this crystal's is often half the real one, or less."]}, "run_times": {"this_property": ["r²SCAN+rVV10 single point with electric field gradients (10 atoms, 144 k-points): 9 s on 16 vCPUs (Intel Xeon).", "r²SCAN+rVV10 single point (10 atoms, 144 k-points): 11 s on 16 vCPUs (Intel Xeon).", "Together these used 5.3 vCPU-minutes."]}}